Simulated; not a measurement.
{"material": "amorphous Ta₅₇Mg₃₃Al₁₀ oxide", "family": "amorphous high-κ oxides", "design": {"base": "Ta", "second": "Al", "second_percent": 10, "third": "Mg", "third_percent": 33, "fourth": null, "fourth_percent": 0, "nitrogen": 0}, "nominal_atomic_percent": {"Al": 3.44, "Mg": 11.36, "O": 65.58, "Ta": 19.62}, "method": "One cell of this glass, which learned potentials quenched from the melt and DFT then relaxed. One cell's values scatter about the glass's. Springs kept the hot anions from pairing. So fast a quench leaves more disorder than a real glass has, and the composition may really crystallise or unmix. VASP then calculated the cells in r²SCAN+rVV10 at one k-point, without spin. A cell counts as relaxed if no force is over 0.15 eV/Å. A learned potential proposes how the ions follow a strain or a field, and directions in which it slides are pinned. That can leave one cell's modulus a fifth too high. The moduli are Voigt's averages, an upper bound. Neighbours are counted within 1.32 times the cation's usual distance to its three nearest anions, and their means are over the cations. The mean bond length averages each kind of bond's median. The formation energy is from the elements' crystals and molecules, whose runs had their own cutoff and k-meshes, with no correction. The electrons' responses are plain r²SCAN's. The spectrum is of independent electrons on a finer mesh, with the empty bands raised by HSE06's shift. Tauc's line is fitted where α is 30,000 to 200,000 per cm, and no gap is given where it ends well below the cells' lowest transitions. The index is at 633 nm, from ε∞ in a finite field, with that spectrum's dispersion.", "check_against_measurements": {"summary": "Against measurements on dense films and bulk glasses of oxides and oxynitrides, this method's mean error, and its root-mean-square error in a change, were: density 1% low and 5% (45 cases); Young's modulus 18% low and 21% (29 cases); index 1% high and 3% (34 cases); dielectric constant κ 3% low and 37% (76 cases); Tauc gap 13% low and 23% (31 cases, and 1 with no value). Over amorphous materials of all sorts, they were 1% high and 2% for 50 bond lengths, and 1% high and 13% for 53 coordination numbers. No formation energy or thermal conductivity was compared.", "properties": {"density": {"bar": "met", "least_change_taken_as_resolved": "12%"}, "Young's modulus": {"bar": "missed, with an error in a change of 21% (23% among films), against a bar of 11% and 64% for predicting no change", "least_change_taken_as_resolved": "26%"}, "refractive index": {"bar": "missed, with an error in a change of 4.1% among films, against a bar of 3.5% and 19% for predicting no change", "least_change_taken_as_resolved": "7%"}, "dielectric constant κ": {"bar": "missed, with an error in a change of 37% (45% among films), against a bar of 15% and 90% for predicting no change", "least_change_taken_as_resolved": "57%"}, "Tauc gap": {"bar": "missed, with an error in a change of 23%, against a bar of 9% and 39% for predicting no change", "least_change_taken_as_resolved": "26%"}, "mean bond length": {"bar": "missed, with an error in a change of 2.7% among films, against a bar of 2% and 22% for predicting no change", "least_change_taken_as_resolved": "4%"}, "mean coordination number": {"bar": "missed, with an error in a change of 13% (15% among films), against a bar of 10% and 69% for predicting no change", "least_change_taken_as_resolved": "17%"}}}, "atoms_in_the_cell": {"Al": 4, "Mg": 11, "O": 67, "Ta": 20}, "density_g_per_cm3": 6.245, "youngs_modulus_gpa": 86.32, "mean_coordination": 5.229, "mean_bond_length_angstrom": 1.96, "formation_energy_ev_per_atom": -3.04, "static_dielectric_constant": 12.385, "refractive_index": 1.921, "tauc_gap_ev": 4.914, "bulk_modulus_gpa": 78.55, "shear_modulus_gpa": 32.775, "electronic_dielectric_constant": 3.569, "hse06_gap_between_levels_at_gamma_ev": 4.863, "failures": [], "structure_from_the_learned_potential": {"cubic_cell_side_angstrom": 11.099, "positions_angstrom": {"Al": [[2.593, 5.748, 3.643], [4.242, 0.174, 6.123], [6.045, 8.716, 6.647], [1.009, 4.644, 6.352]], "Mg": [[0.319, 0.31, 1.034], [9.425, 8.783, 2.421], [4.307, 8.393, 4.415], [4.628, 8.888, 9.93], [3.416, 0.097, 0.313], [10.79, 6.18, 4.377], [10.108, 6.026, 1.545], [10.433, 9.152, 10.599], [8.698, 6.45, 6.741], [1.366, 1.702, 6.842], [7.024, 1.274, 7.642]], "O": [[8.588, 5.24, 0.294], [10.026, 5.228, 9.22], [4.134, 6.89, 10.008], [4.877, 5.198, 7.587], [6.672, 5.281, 3.095], [2.613, 2.203, 2.635], [9.948, 4.808, 3.116], [2.433, 7.711, 0.839], [9.825, 7.409, 8.077], [1.415, 9.67, 3.953], [5.114, 10.028, 0.365], [6.167, 0.88, 2.947], [9.926, 11.085, 10.92], [2.893, 0.398, 7.231], [3.7, 4.282, 0.074], [0.536, 3.489, 1.617], [0.713, 0.715, 8.575], [0.715, 8.83, 9.121], [3.116, 10.16, 9.739], [10.57, 2.839, 4.78], [1.359, 6.052, 7.47], [7.889, 9.641, 1.663], [0.838, 0.542, 5.289], [4.223, 1.905, 0.401], [5.93, 4.84, 10.178], [8.441, 0.294, 8.772], [10.211, 5.103, 6.083], [7.206, 0.903, 0.694], [5.211, 1.549, 6.753], [8.618, 8.807, 9.614], [4.315, 2.957, 8.848], [7.567, 6.091, 8.361], [2.486, 5.192, 1.966], [5.172, 6.532, 1.447], [5.553, 8.109, 8.297], [7.017, 7.07, 10.704], [2.735, 7.531, 3.515], [6.775, 2.109, 9.578], [1.728, 1.397, 0.188], [10.937, 7.811, 5.663], [7.787, 5.246, 5.508], [0.048, 9.452, 1.358], [0.202, 1.153, 2.805], [9.1, 2.21, 1.525], [8.309, 2.605, 6.779], [9.749, 9.783, 4.09], [7.827, 8.239, 6.628], [4.681, 9.607, 5.948], [1.363, 5.253, 4.74], [5.42, 9.165, 3.075], [8.166, 2.853, 3.798], [10.069, 10.08, 6.97], [10.181, 7.254, 11.058], [0.415, 3.338, 7.499], [3.519, 0.601, 4.588], [2.418, 10.526, 1.966], [1.569, 9.211, 6.809], [1.314, 3.926, 10.357], [0.072, 7.33, 2.751], [8.339, 7.053, 2.138], [6.412, 3.52, 1.194], [6.84, 10.34, 7.284], [5.645, 3.775, 5.59], [9.654, 2.608, 10.004], [5.685, 7.272, 5.463], [2.644, 3.391, 6.398], [4.151, 5.382, 4.237]], "Ta": [[1.509, 8.547, 2.295], [3.601, 6.154, 0.637], [8.576, 1.132, 10.43], [2.012, 0.583, 3.531], [5.91, 5.499, 4.777], [7.127, 5.964, 1.322], [0.506, 7.687, 7.506], [8.808, 6.708, 9.904], [1.83, 10.408, 8.407], [10.972, 3.691, 9.27], [11.072, 9.873, 5.29], [4.414, 3.325, 6.967], [5.345, 3.018, 10.443], [5.726, 6.234, 8.883], [10.354, 2.933, 2.846], [2.319, 3.022, 0.898], [8.935, 3.662, 5.47], [7.252, 2.205, 2.201], [8.501, 9.547, 7.86], [6.214, 10.265, 1.887]]}}, "structure_relaxed_by_dft": {"cubic_cell_side_angstrom": 11.044, "positions_angstrom": {"Al": [[2.579, 5.71, 3.603], [4.222, 0.174, 6.092], [6.033, 8.678, 6.595], [1.019, 4.667, 6.322]], "Mg": [[0.288, 0.314, 1.029], [9.382, 8.696, 2.419], [4.296, 8.334, 4.393], [4.584, 8.841, 9.856], [3.396, 0.092, 0.313], [10.729, 6.168, 4.346], [10.091, 5.95, 1.523], [10.352, 9.098, 10.573], [8.686, 6.431, 6.698], [1.352, 1.753, 6.769], [7.019, 1.246, 7.613]], "O": [[8.561, 5.172, 0.264], [10.032, 5.184, 9.156], [4.125, 6.831, 9.937], [4.927, 5.156, 7.494], [6.653, 5.227, 3.107], [2.556, 2.248, 2.646], [9.872, 4.785, 3.122], [2.431, 7.723, 0.799], [9.782, 7.417, 8.039], [1.409, 9.628, 3.95], [5.081, 9.959, 0.343], [6.138, 0.805, 2.994], [9.846, 11.015, 10.885], [2.865, 0.443, 7.181], [3.71, 4.248, 0.1], [0.466, 3.482, 1.556], [0.696, 0.864, 8.548], [0.684, 8.87, 9.086], [3.099, 10.146, 9.671], [10.551, 2.836, 4.763], [1.404, 6.064, 7.436], [7.879, 9.566, 1.612], [0.841, 0.571, 5.251], [4.184, 1.889, 0.432], [5.928, 4.785, 10.117], [8.395, 0.257, 8.764], [10.171, 5.124, 6.052], [7.081, 0.903, 0.717], [5.208, 1.511, 6.753], [8.548, 8.724, 9.606], [4.288, 2.95, 8.814], [7.576, 6.042, 8.309], [2.406, 5.185, 1.923], [5.137, 6.474, 1.45], [5.555, 8.068, 8.252], [6.97, 6.998, 10.639], [2.728, 7.489, 3.486], [6.751, 2.079, 9.521], [1.708, 1.375, 0.183], [10.892, 7.805, 5.636], [7.748, 5.208, 5.513], [0.037, 9.413, 1.363], [0.178, 1.147, 2.787], [8.987, 2.173, 1.526], [8.314, 2.575, 6.798], [9.667, 9.757, 4.061], [7.808, 8.199, 6.57], [4.656, 9.556, 5.907], [1.353, 5.245, 4.704], [5.412, 9.061, 3.036], [8.137, 2.814, 3.82], [10.032, 10.071, 6.953], [10.179, 7.192, 11.001], [0.397, 3.356, 7.415], [3.53, 0.627, 4.554], [2.41, 10.477, 1.961], [1.563, 9.231, 6.789], [1.352, 3.91, 10.276], [0.061, 7.299, 2.733], [8.299, 6.974, 2.102], [6.365, 3.531, 1.215], [6.815, 10.278, 7.245], [5.636, 3.68, 5.524], [9.587, 2.594, 9.987], [5.657, 7.231, 5.444], [2.632, 3.394, 6.347], [4.127, 5.319, 4.195]], "Ta": [[1.514, 8.525, 2.279], [3.562, 6.135, 0.622], [8.496, 1.134, 10.42], [2.002, 0.601, 3.528], [5.877, 5.444, 4.784], [7.078, 5.864, 1.306], [0.531, 7.689, 7.475], [8.784, 6.641, 9.861], [1.778, 10.453, 8.384], [10.939, 3.617, 9.213], [10.997, 9.848, 5.26], [4.402, 3.287, 6.921], [5.322, 2.985, 10.41], [5.733, 6.2, 8.837], [10.272, 2.903, 2.832], [2.289, 3.015, 0.878], [8.915, 3.641, 5.475], [7.161, 2.186, 2.255], [8.473, 9.479, 7.848], [6.201, 10.187, 1.859]]}}, "run_times": ["melt and quench on the learned potential PET-MAD-S 1.6 (with VASP's single points, to correct its pressure), 6 runs (96 to 102 atoms): 2,913 to 7,277 s each on 4 vCPUs (AMD EPYC, Intel Xeon).", "r²SCAN+rVV10 relaxation in VASP, 6 runs (96 to 102 atoms): 261 to 2,104 s each on 16 vCPUs (AMD EPYC, Intel Xeon).", "r²SCAN response to a field in VASP, 4 runs (96 to 102 atoms): 760 to 1,563 s each on 16 vCPUs (AMD EPYC, Intel Xeon).", "r²SCAN+rVV10 force constants in VASP, 4 runs (96 to 102 atoms): 384 to 679 s each on 16 vCPUs (AMD EPYC).", "r²SCAN+rVV10 elastic constants in VASP, 6 runs (96 to 102 atoms): 610 to 1,033 s each on 16 vCPUs (AMD EPYC, Intel Xeon).", "HSE06 levels in VASP, 4 runs (96 to 102 atoms): 146 to 272 s each on 16 vCPUs (AMD EPYC, Intel Xeon).", "r²SCAN optical spectrum in VASP, 4 runs (96 to 102 atoms): 370 to 864 s each on 16 vCPUs (AMD EPYC, Intel Xeon).", "r²SCAN response to a field in VASP (again, by damped steps, as the Born charges had missed their sum rule) (102 atoms): 2,857 s on 16 vCPUs (AMD EPYC)."]}